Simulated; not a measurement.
{"formula": "KB3H8", "space_group": "P2_1/m", "property": "Seebeck coefficient against doping and temperature", "of": {"carriers": "holes"}, "method": {"name": "Boltzmann equation at a constant relaxation time, on HSE06's bands with spin–orbit coupling", "program": "The DFT code and BoltzTraP2 26.3.1", "known_error": "In our only tests with gaps over 1 eV in r²SCAN, on three oxides and TiCoSb, whose gaps reach 2.2 eV, it fell short of all 14 measured coefficients, typically by a third. Our tests had bands that were fitted to HSE06's levels at fewer k-points. Our checks add no k-points between the lines that a note describes, so a value can occasionally be off by several times what they show, above all where many bands cross near an edge, as in a supercell."}, "notes": ["Each mass is that of one parabolic band with as many holes and the same conductivity or Seebeck coefficient.", "The values without an axis are for grains of all orientations side by side. In so low a symmetry the axes are the conductivity's principal ones, which are found anew at each doping and temperature.", "While one sign of carrier conducts, the coefficient depends on how the relaxation time changes with energy, and not on its length. The second set of values has scattering in proportion to the density of states, which in doped crystals missed measurements by more, nearly always falling short, and sometimes had the wrong sign.", "Doping only moves the Fermi level in the static crystal's bands, which is crude at 10²¹ per cm³. Phonon drag and polarons are left out, and whether the crystal can be so doped or so heated isn't calculated.", "The remaining notes are on the crystal's structure and ground state.", "The gap in r²SCAN is typically 20 to 30% too narrow, by our tests."], "caution": "Some of these results are doubtful; see the notes after them.", "values": {"net_doping_per_cm3": [1e+18, 1e+19, 1e+20, 1e+21], "seebeck_coefficient_microvolt_per_K": {"300 K": [744, 546, 352, 176], "600 K": [824, 626, 428, 231], "900 K": [855, 657, 458, 260]}, "seebeck_coefficient_with_scattering_by_density_of_states_microvolt_per_K": {"300 K": [612, 414, 223, 83], "600 K": [757, 558, 362, 183], "900 K": [831, 632, 435, 246]}, "seebeck_coefficient_by_axis_microvolt_per_K": {"best conducting": {"300 K": [749, 551, 357, 179], "600 K": [824, 626, 428, 231], "900 K": [853, 655, 456, 258]}, "second": {"300 K": [742, 544, 351, 177], "600 K": [826, 628, 430, 234], "900 K": [858, 660, 461, 263]}, "third": {"300 K": [728, 530, 335, 152], "600 K": [811, 613, 415, 220], "900 K": [853, 655, 456, 260]}}, "conductivity_over_relaxation_time_1e18_per_ohm_m_s": {"300 K": [0.009, 0.09, 0.88, 7.7], "600 K": [0.0059, 0.059, 0.59, 5.5], "900 K": [0.0046, 0.046, 0.46, 4.4]}, "conductivity_over_relaxation_time_by_axis_1e18_per_ohm_m_s": {"best conducting": {"300 K": [0.014, 0.14, 1.3, 12], "600 K": [0.0092, 0.092, 0.91, 8.5], "900 K": [0.0071, 0.071, 0.7, 6.7]}, "second": {"300 K": [0.011, 0.11, 1.1, 9.1], "600 K": [0.0071, 0.071, 0.71, 6.7], "900 K": [0.0056, 0.056, 0.56, 5.4]}, "third": {"300 K": [0.0025, 0.025, 0.24, 2.0], "600 K": [0.0014, 0.014, 0.14, 1.3], "900 K": [0.0011, 0.011, 0.11, 0.99]}}, "fermi_level_below_the_valence_band_top_eV": {"300 K": [-0.15, -0.09, -0.03, 0.04], "600 K": [-0.37, -0.26, -0.14, -0.01], "900 K": [-0.62, -0.44, -0.26, -0.07]}, "conductivity_mass_in_electron_masses": {"300 K": [3.1, 3.1, 3.2, 3.7], "600 K": [4.8, 4.8, 4.8, 5.1], "900 K": [6.1, 6.1, 6.2, 6.5]}, "seebeck_mass_in_electron_masses": {"300 K": [7.0, 7.0, 7.2, 7.8], "600 K": [6.5, 6.5, 6.5, 6.3], "900 K": [5.5, 5.5, 5.5, 5.3]}, "highest_power_factor_over_relaxation_time_1e10_W_per_m_K2_s": {"300 K": 24, "600 K": 29, "900 K": 29}, "doping_at_that_power_factor_per_cm3": {"300 K": 1e+21, "600 K": 1e+21, "900 K": 1e+21}, "seebeck_coefficient_at_that_power_factor_microvolt_per_K": {"300 K": 176, "600 K": 231, "900 K": 260}, "gap_of_these_bands_eV": 7.35}, "structure": {"cell": {"a": 5.204, "b": 8.036, "c": 5.648, "beta": 93.39}, "sites": [["K", "2e", 0.2301, 0.25, 0.3969], ["B", "2e", 0.6265, 0.25, 0.948], ["B", "4f", 0.2097, 0.6383, 0.2683], ["H", "2e", 0.3948, 0.25, 0.9264], ["H", "2e", 0.7154, 0.25, 0.1496], ["H", "4f", -0.0051, 0.5845, 0.2305], ["H", "4f", 0.329, 0.5741, 0.1034], ["H", "4f", 0.3224, 0.5874, 0.4464]], "relaxed_in": "r²SCAN", "starting_structure": "a measured one from the Crystallography Open Database"}, "ground_state": {"method": "r²SCAN", "program": "dft", "energy_above_hull_meV_per_atom": 55, "magnetic_order": "none"}, "notes_on_the_results": {"notes": ["HSE06's levels were calculated at every k-point. A rough fit to them, from r²SCAN's bands, served only to choose the first of those k-points.", "The bands have a gap of 7.35 eV, against a gap of 6.55 eV in r²SCAN with spin–orbit coupling.", "Within 0.3 eV of their top, the valence bands have maxima at the zone-boundary point k = (0.5, 0, −0.5) (one valley), at the zone-boundary point k = (0.5, 0.5, 0) (one valley, shared by 2 bands, 0.03 eV lower), at a point near k = (0, 0.35, 0.5) (2 valleys, 0.05 eV lower), at the zone-boundary point k = (0, 0.5, 0.5) (one valley, 0.08 eV lower) and further off at other points. Here k is in the reciprocal axes of the conventional cell. Valleys with a barrier of under 15 meV between them count as one. Where two bands cross, the interpolation can make the crossing look like a valley.", "The sums count the calculated bands' states within 1.2 eV of the band edges, with BoltzTraP2's limit on the Fermi function's argument (fd._FD_XMAX) set to 60. For the second set, our script finds the mean squared velocity at each energy in bins of 0.005 meV, on up to eight randomly shifted k-meshes.", "BoltzTraP2 interpolated the bands from 1,026 k-points that symmetry leaves distinct, and misses further points near the edges by about 2 meV. The crystal's lattice planes lie up to 8.0 Å apart, so each k-point near a band edge was put on a line of 12 across the zone, at right angles to those planes. As a check, the sums were repeated with lines of half as many, and with a Fourier series that is smoother from one line to the next, each time with other random shifts. That changes the given tables of Seebeck coefficients and conductivities by 3% or less, with a coefficient's size taken as at least 86 μV/K and at most 500.", "The highest power factor is sought among the dopings of 10¹⁷ to 10²¹ per cm³ that give the coefficient the carriers' own sign, and leave the Fermi level within 0.5 eV of the gap. At 300, 600 and 900 K it is still rising at one of those limits."]}, "run_times": {"this_property": ["r²SCAN+SOC single point with band energies, 6 runs (24 atoms, 36 k-points): from 4 s (bands at 11 k-points) to 34 s (bands at 138 k-points) on 16 vCPUs, summing to 86 s.", "Gaussian-process model of a hybrid's correction to the bands, 4 runs: 2 to 5 s each on 4 vCPUs (Intel Xeon), summing to 15 s.", "HSE06+SOC single point with band energies, 3 runs (24 atoms, 24 k-points, light settings): from 34 s to 2.5 min (both of those: bands at 20 k-points) on 16 vCPUs, summing to 3.7 min.", "HSE06+SOC single point with band energies, 5 runs (24 atoms, 24 k-points, light settings): from 44 s (bands at 2 k-points) to 58 min (bands at 336 k-points) on 16 vCPUs (Intel Xeon), summing to 2.1 h.", "BoltzTraP2, band interpolation and Boltzmann transport, 3 runs (24 atoms, 12 bands): from 29 s (615 irreducible k-points) to 36 s (1,026 irreducible k-points) on 4 vCPUs (AMD EPYC), summing to 96 s.", "BoltzTraP2, band interpolation and search for valleys (24 atoms, 12 bands, 347 irreducible k-points): 4 s on 4 vCPUs (AMD EPYC).", "Together these used 35 vCPU-hours."]}}